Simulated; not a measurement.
{"formula": "Y2P4O13", "space_group": "C222_1", "property": "effective masses", "method": {"name": "r²SCAN without spin–orbit coupling or phonons, as the bare bands' conductivity masses, averaged over each edge's carriers at 300 K", "program": "The DFT code and BoltzTraP2 26.3.1", "known_error": "We have no test on bands as narrow as its holes', whose masses depend strongly on the functional, and whose real carriers often hop as small polarons, while in our tests the electrons' masses of 12 semiconductors were 8% off HSE06's."}, "notes": ["A carrier's mass is the harmonic mean over directions.", "The distance to the next band is the least at one k-point, among the states within 0.1 eV of the edge.", "The remaining notes are on the crystal's structure and ground state.", "The gap in r²SCAN is typically 20 to 30% too narrow, by our tests."], "caution": "The crystal's structure or ground state is in some doubt; see the notes after the results.", "values": {"electron_mass_mₑ": 0.57, "electron_masses_by_direction_mₑ": {"along c": 0.55, "along a": 0.58, "along b": 0.6}, "electron_density_of_states_mass_mₑ": 0.56, "effective_density_of_conduction_states_at_300_K_per_cm3": 1.1e+19, "conduction_bottom_at": "Γ", "distance_to_the_next_conduction_band_eV": 0.51, "hole_mass_mₑ": 4.8, "hole_masses_by_direction_mₑ": {"along a": 1.9, "along c": 16, "along b": 48}, "hole_density_of_states_mass_mₑ": 6.4, "effective_density_of_valence_states_at_300_K_per_cm3": 4e+20, "valence_top_at": "Γ", "distance_to_the_next_valence_band_eV": 0.0}, "structure": {"cell": {"a": 7.041, "b": 17.35, "c": 8.588}, "sites": [["Y", "8c", 0.2502, 0.1465, 0.1467], ["P", "8c", 0.2138, 0.4359, 0.2737], ["P", "8c", 0.2407, 0.1594, 0.5008], ["O", "4b", 0, 0.4109, 0.25], ["O", "8c", 0.0789, 0.3518, 0.9032], ["O", "8c", 0.0787, 0.1574, 0.3828], ["O", "8c", 0.2044, 0.0837, 0.6062], ["O", "8c", 0.2092, 0.1162, 0.8962], ["O", "8c", 0.2336, 0.4797, 0.7017], ["O", "8c", 0.244, 0.2278, 0.6067]], "relaxed_in": "r²SCAN", "starting_structure": "a calculated one from the Materials Project"}, "ground_state": {"method": "r²SCAN", "program": "dft", "energy_above_hull_meV_per_atom": 7, "magnetic_order": "none"}, "notes_on_the_results": {"notes": ["The remaining notes are on the crystal's structure and ground state.", "Learned potentials relaxed some other structures of this formula and put them higher, and DFT didn't calculate them, so one may still be lower."]}, "run_times": {"this_property": ["r²SCAN single point with band energies, 5 runs (38 atoms, 24 k-points): from 16 s (bands at 24 k-points) to 92 s (bands at 320 k-points) on 16 vCPUs (AMD EPYC), summing to 5.1 min.", "BoltzTraP2, band interpolation and Boltzmann transport (38 atoms, 8 bands, 221 irreducible k-points): 4 s on 4 vCPUs (AMD EPYC).", "Together these used 82 vCPU-minutes."]}}